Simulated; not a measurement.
{"formula": "C7H11N3O", "space_group": "P2_1/m", "property": "Bader charges", "method": {"name": "r²SCAN+rVV10, with Bader's analysis of the density", "program": "our DFT code", "known_error": "In our tests on over 100 crystals, our DFT code's and VASP's mean charges of an element differed by 0.01 e in the median, and by about 0.3 e at most, in perchlorates, where our DFT code's match a calculation with all the electrons."}, "notes": ["Sites are numbered by element in the order of the structure's list, and are given only where an element's atoms differ by 0.05 e or more.", "A Bader charge is not an oxidation state: in a salt it's usually smaller, and in an alloy it also counts how the atoms share the space.", "Our own script averages the atoms' charges, and gives any maximum of the density on a bond between two like atoms of a non-metal or metalloid to those atoms.", "The remaining notes are on the crystal's structure and ground state.", "In a crystal of molecules, the gap in r²SCAN+rVV10 was typically 35 to 45% narrower than by G₀W₀ in our tests."], "structure": {"cell": {"a": 7.537, "b": 6.16, "c": 8.507, "beta": 106.72}, "sites": [["C", "2e", 0.0014, 0.25, 0.1328], ["C", "2e", 0.1865, 0.25, 0.5744], ["C", "2e", 0.28, 0.25, 0.0257], ["C", "2e", 0.276, 0.25, 0.3175], ["C", "2e", 0.4885, 0.25, 0.092], ["C", "2e", 0.6941, 0.25, 0.6499], ["C", "2e", 0.9743, 0.25, 0.2846], ["H", "2e", 0.0547, 0.25, 0.603], ["H", "2e", 0.4248, 0.25, 0.3765], ["H", "2e", 0.548, 0.25, -0.0106], ["H", "2e", 0.8516, 0.25, 0.3263], ["H", "2e", 0.9048, 0.25, 0.0108], ["H", "4f", 0.2306, 0.1064, 0.9505], ["H", "4f", 0.2656, 0.1041, 0.6219], ["H", "4f", 0.4636, 0.6063, 0.8327], ["O", "2e", 0.6912, 0.25, 0.792], ["N", "2e", 0.1469, 0.25, 0.3966], ["N", "2e", 0.1901, 0.25, 0.157], ["N", "2e", 0.6964, 0.25, 0.5106]], "relaxed_in": "r²SCAN+rVV10", "starting_structure": "a measured one from the Crystallography Open Database"}, "values": {"mean_charges_e": {"C": 0.62, "H": 0.1, "O": -1.3, "N": -1.38}, "charges_of_unlike_sites_e": {"C1": 0.35, "C2": 0.29, "C3": 0.35, "C4": 1.06, "C5": -0.03, "C6": 1.92, "C7": 0.37, "H1": 0.09, "H2": 0.26, "H3": 0.07, "H4": 0.19, "H5": 0.19, "H6": 0.05, "H7": 0.09, "H8": 0.03, "N1": -1.34, "N2": -1.33, "N3": -1.48}, "mean_basin_volumes_Å3": {"C": 9.2, "H": 5.7, "O": 18.8, "N": 14.0}}, "ground_state": {"method": "r²SCAN+rVV10", "program": "our DFT code", "energy_above_hull_meV_per_atom": 182, "magnetic_order": "none"}, "notes_on_the_results": {"notes": ["The remaining notes are on the crystal's structure and ground state.", "Its volume ends 5% smaller than in the measured structure from which it began. The calculation leaves out thermal and zero-point expansion."]}, "run_times": {"this_property": ["Our DFT code, r²SCAN+rVV10 single point with Bader charges (44 atoms, 100 k-points): 19 s on 16 vCPUs (AMD EPYC)."]}}